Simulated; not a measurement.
{"formula": "LaNi4P3", "space_group": "P4/mmm", "property": "relaxed structure and formation energy", "method": {"name": "r²SCAN", "program": "dft", "known_error": "On compounds other than oxides and halides in our tests, it missed measured formation enthalpies by 0.06 eV per atom and volumes by 1.6% on average. Its competing phases and elements may have used one too. Put on one zero, their energies agreed within 0.13 meV per atom in nine of ten, but about one magnetic run in fifty ended in another state."}, "notes": ["A learned potential took the relaxation's first steps, and DFT finished it. No distortion of lower symmetry was looked for, except any that an order of spins or orbitals brings, so the crystal may be unstable against one.", "The hull is built from a list of measured and predicted phases of these elements, in the same method. Most of those were relaxed by a learned potential and then loosely by DFT, which in a few left the potential's cell as it was.", "In our tests the cohesive energies of 22 transition metals missed by 0.4 eV per atom on average, and a compound carries its elements' errors in proportion.", "The states at the Fermi level are averaged over about 0.1 eV.", "A label such as P1 counts that element's sites, in the structure's order.", "The formation energy is relative to double hcp La, ferromagnetic fcc Ni and black P (measured enthalpies usually start from red P or else from white P, which lies higher).", "Our list of phases has no other structure of this formula, so none was compared."], "structure": {"cell": {"a": 3.754, "c": 8.285}, "sites": [["La", "1a", 0, 0, 0], ["Ni", "4i", 0, 0.5, 0.3454], ["P", "1b", 0, 0, 0.5], ["P", "2h", 0.5, 0.5, 0.2014]], "relaxed_in": "r²SCAN", "before_relaxation": {"source": "a calculated one from the Alexandria database", "space_group": "P4/mmm", "cell": {"a": 3.797, "c": 8.176}, "sites": [["La", "1a", 0, 0, 0], ["Ni", "4i", 0, 0.5, 0.3426], ["P", "1b", 0, 0, 0.5], ["P", "2h", 0.5, 0.5, 0.1952]]}}, "values": {"formation_energy_eV_per_atom": -0.83, "energy_above_hull_meV_per_atom": 57, "cohesive_energy_eV_per_atom": 4.92, "band_gap_eV": 0.0, "states_at_fermi_level_per_eV_per_atom": 0.78, "unenhanced_sommerfeld_coefficient_mJ_per_K2_per_mol_of_atoms": 1.85, "density_g_per_cm3": 6.63, "volume_Å3_per_atom": 14.6, "magnetic_order": "none", "dimensions_of_bonding": 3, "is_polar": false, "nearest_neighbours_Å": {"Ni–P": 2.22, "La–P": 3.14}, "neighbours": {"La": "8 P at 3.14 Å, 8 Ni at 3.42 Å and 4 La at 3.75 Å [LaP₈ cube]", "Ni": "4 P (2 at 2.22 and 2 at 2.27 Å), 5 Ni (1 at 2.56 and 4 at 2.65 Å) and 2 La at 3.42 Å [NiP₄ tetrahedron, angles 108 to 115°]", "P1": "8 Ni at 2.27 Å", "P2": "4 Ni at 2.22 Å and 4 La at 3.14 Å"}, "lowest_mixture_of_other_formulas": [{"formula": "LaNi5P3", "space_group": "Cmcm", "share_of_atoms": 0.838, "formation_energy_eV_per_atom": -0.864, "structure_is_from": "the Materials Project"}, {"formula": "La6Ni6P17", "space_group": "I-43m", "share_of_atoms": 0.154, "formation_energy_eV_per_atom": -1.038, "structure_is_from": "the Materials Project"}, {"formula": "NiP2", "space_group": "Pnnm", "share_of_atoms": 0.008, "formation_energy_eV_per_atom": -0.436, "structure_is_by_analogy": true}], "energy_above_that_mixture_meV_per_atom": 57}, "notes_on_the_results": {"notes": ["Through its 8 P, La shares faces with 4 La, edges with 4 La and 8 Ni, and corners with 16 Ni. Through its 4 P, Ni shares edges with 2 La and 5 Ni, and corners with 4 La and 10 Ni (Ni–P–Ni 109 to 180°).", "The relaxed crystal is itself among the listed phases, one from Alexandria.", "No lower state came from starting with parallel or opposed spins."]}, "run_times": {"relaxation_and_ground_state": ["The learned potential PET-OMat, first guess at the structure, which DFT may not use (8 atoms): 8 s on 4 vCPUs (Intel Xeon).", "r²SCAN single point, 12 runs: from 8 s (8 atoms, 294 k-points, light settings) to 20 s (16 atoms, 196 k-points, spin-polarised, light settings) on 4 vCPUs (AMD EPYC), summing to 2.6 min.", "r²SCAN single point (16 atoms, 150 k-points, spin-polarised, light settings): 11 s on 16 vCPUs (AMD EPYC).", "r²SCAN relaxation (8 atoms, 300 k-points, 5 steps): 14 s on 4 vCPUs (AMD EPYC).", "r²SCAN single point with band energies (8 atoms, 384 k-points, bands at 186 k-points): 18 s on 4 vCPUs (AMD EPYC).", "Together these used 16 vCPU-minutes."]}}